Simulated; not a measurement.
{"material": "amorphous Sb₃₈Ge₂₇S₃₅", "family": "infrared chalcogenide glasses", "design": {"base": "Ge", "second": "Sb", "second_percent": 38, "third": "S", "third_percent": 35, "fourth": null, "fourth_percent": 0}, "nominal_atomic_percent": {"Ge": 27.0, "S": 35.0, "Sb": 38.0}, "method": "One cell of this glass, which learned potentials quenched from the melt and DFT then relaxed. One cell's values scatter about the glass's. The melts were cooled under a load, which was chosen to bring six trial glasses near their measured densities. So fast a quench leaves more disorder than a real glass has, and the composition may really crystallise or unmix. VASP then calculated the cells in r²SCAN+rVV10 at one k-point, without spin. A cell counts as relaxed if no force is over 0.15 eV/Å. A learned potential proposes how the ions follow a strain or a field, and directions in which it slides are pinned. That can leave one cell's modulus a fifth too high. The moduli are Voigt's averages, an upper bound. Neighbours are counted within 0.4 Å of the sum of their covalent radii but not across four-membered rings, and their means are over the atoms. The mean bond length averages each kind of bond's median. The formation energy is from the elements' crystals and molecules, whose runs had their own cutoff and k-meshes, with no correction. The electrons' responses are plain r²SCAN's. The spectrum is of independent electrons on a finer mesh, with the empty bands raised by HSE06's shift. Tauc's line is fitted where α is 100,000 to 400,000 per cm. The index is at 1550 nm, from that spectrum alone. The index leaves out the defects' absorption, below the Tauc gap or under 0.25 eV in r²SCAN. A nearly gapless cell's index can be a fifth from the others'.", "check_against_measurements": {"summary": "Against measurements on chalcogenide films and glasses, this method's mean error, and its root-mean-square error in a change, were: density 3% low and 4% (32 cases, and 1 with no value); Young's modulus 14% low and 20% (32 cases); index 7% high and 11% (18 cases); dielectric constant κ 4% high and 24% (8 cases, and 2 with no value); Tauc gap 22% low and 29% (27 cases). Over amorphous materials of all sorts, they were 1% high and 2% for 50 bond lengths, and 1% high and 13% for 53 coordination numbers. Between like materials the Tauc gap did no better than predicting no change. There were too few cases to judge dielectric constant κ. No formation energy or thermal conductivity was compared.", "properties": {"density": {"bar": "met", "least_change_taken_as_resolved": "10%"}, "Young's modulus": {"bar": "missed, with an error in a change of 20%, against a bar of 13% and 44% for predicting no change", "least_change_taken_as_resolved": "22%"}, "refractive index": {"bar": "missed, with an error in a change of 11%, against a bar of 3.5% and 22% for predicting no change", "least_change_taken_as_resolved": "13%"}, "mean bond length": {"bar": "missed, with an error in a change of 2.7% among films, against a bar of 2% and 22% for predicting no change", "least_change_taken_as_resolved": "4%"}, "mean coordination number": {"bar": "missed, with an error in a change of 13% (15% among films), against a bar of 10% and 69% for predicting no change", "least_change_taken_as_resolved": "17%"}}, "failed": {"Tauc gap, between like materials": "an error in a change of 29%, against a bar of 9% and 24% for predicting no change"}}, "atoms_in_the_cell": {"Ge": 27, "S": 35, "Sb": 38}, "density_g_per_cm3": 4.643, "youngs_modulus_gpa": 28.48, "mean_coordination": 2.94, "mean_bond_length_angstrom": 2.566, "formation_energy_ev_per_atom": -0.056, "bulk_modulus_gpa": 17.973, "shear_modulus_gpa": 11.522, "failures": [], "structure_from_the_learned_potential": {"cubic_cell_side_angstrom": 13.977, "positions_angstrom": {"Ge": [[10.138, 7.776, 9.614], [7.458, 5.851, 11.158], [4.152, 10.143, 2.375], [11.855, 11.169, 4.023], [0.686, 0.82, 8.268], [7.977, 0.449, 3.196], [4.07, 1.272, 7.496], [6.527, 1.046, 5.048], [2.024, 1.631, 10.19], [8.1, 9.329, 12.048], [4.932, 8.545, 6.186], [1.661, 7.235, 6.662], [4.947, 10.281, 13.908], [9.13, 7.219, 7.28], [8.473, 13.739, 7.341], [13.118, 13.774, 13.967], [11.962, 13.626, 6.852], [12.245, 3.079, 12.067], [9.981, 13.122, 4.017], [0.283, 11.496, 6.165], [13.033, 1.454, 3.714], [11.241, 5.324, 12.384], [1.716, 3.742, 5.499], [3.18, 3.84, 10.295], [1.549, 5.497, 0.482], [8.843, 7.142, 0.433], [13.149, 4.831, 2.933]], "S": [[12.085, 2.877, 1.988], [13.83, 12.407, 4.155], [7.915, 1.837, 6.682], [1.942, 1.447, 6.447], [1.554, 0.838, 12.18], [0.872, 12.522, 8.146], [8.493, 12.279, 5.658], [6.826, 13.382, 8.822], [13.552, 6.605, 0.628], [9.774, 5.569, 10.566], [8.269, 13.628, 13.47], [7.762, 3.202, 12.85], [7.231, 8.034, 10.377], [2.119, 10.316, 5.574], [1.415, 4.299, 2.4], [3.769, 0.322, 9.542], [6.933, 6.356, 13.251], [11.359, 13.613, 1.45], [3.485, 6.973, 5.35], [10.276, 13.326, 8.459], [5.004, 10.638, 10.411], [1.874, 9.353, 12.416], [11.967, 9.971, 2.165], [4.487, 3.619, 12.1], [10.974, 0.962, 5.032], [13.716, 3.657, 10.467], [8.682, 11.134, 10.87], [10.161, 5.226, 0.319], [12.653, 1.586, 7.958], [8.369, 2.528, 2.417], [12.483, 7.055, 9.191], [9.983, 8.457, 12.794], [7.19, 9.934, 0.043], [1.217, 5.018, 7.505], [13.348, 3.51, 5.05]], "Sb": [[3.49, 10.405, 7.617], [13.502, 9.337, 9.273], [4.559, 4.004, 7.976], [2.881, 1.102, 2.631], [4.086, 12.641, 3.524], [1.94, 8.648, 2.596], [11.948, 12.845, 11.78], [12.22, 9.79, 6.586], [9.341, 9.072, 5.377], [6.778, 5.092, 5.39], [13.361, 7.468, 5.211], [3.698, 6.872, 1.175], [1.839, 12.092, 11.991], [9.557, 1.729, 13.646], [7.109, 3.827, 9.249], [1.214, 5.246, 11.606], [6.185, 3.447, 1.735], [6.314, 9.398, 4.039], [5.146, 13.083, 6.192], [6.475, 6.874, 7.59], [6.217, 1.993, 11.365], [9.968, 6.89, 3.642], [7.063, 6.755, 3.029], [12.642, 5.396, 7.161], [4.749, 2.865, 4.22], [10.619, 1.318, 10.979], [0.128, 9.79, 0.621], [4.875, 1.105, 0.521], [2.173, 8.241, 9.061], [7.028, 10.923, 9.06], [10.118, 12.022, 13.965], [6.368, 12.956, 1.731], [9.648, 5.006, 5.825], [1.275, 12.417, 0.807], [4.723, 12.361, 12.202], [13.817, 2.335, 0.137], [4.017, 8.156, 12.616], [13.074, 7.277, 12.218]]}}, "structure_relaxed_by_dft": {"cubic_cell_side_angstrom": 14.023, "positions_angstrom": {"Ge": [[9.698, 7.655, 10.079], [7.522, 4.931, 11.486], [4.027, 10.311, 2.317], [11.61, 11.082, 3.901], [0.792, 0.738, 8.361], [8.06, 0.454, 3.169], [4.162, 1.171, 7.41], [6.555, 0.996, 5.02], [2.229, 1.766, 10.126], [7.991, 9.425, 12.079], [4.846, 8.482, 6.239], [1.64, 7.142, 6.758], [4.903, 10.243, 13.929], [9.111, 8.328, 6.909], [8.508, 13.709, 7.374], [13.224, 13.869, 13.995], [12.011, 13.655, 6.943], [12.526, 3.062, 12.27], [10.053, 13.196, 4.014], [0.184, 11.384, 6.208], [13.166, 1.443, 3.936], [11.321, 5.181, 12.569], [1.638, 3.685, 5.591], [3.266, 4.095, 10.062], [1.228, 5.647, 0.72], [8.916, 7.063, 0.293], [12.97, 4.776, 3.187]], "S": [[12.186, 2.721, 2.085], [13.7, 12.204, 4.178], [7.988, 1.788, 6.671], [2.002, 1.322, 6.468], [1.807, 0.951, 12.18], [0.806, 12.459, 8.183], [8.658, 12.252, 5.688], [6.786, 13.25, 8.701], [13.34, 6.821, 1.015], [9.806, 5.298, 10.78], [8.401, 13.758, 13.356], [7.713, 2.944, 12.726], [7.222, 8.13, 10.416], [2.07, 10.308, 5.608], [1.244, 4.493, 2.677], [3.907, 0.313, 9.518], [6.997, 6.336, 13.19], [11.318, 13.796, 1.271], [3.403, 6.912, 5.365], [10.287, 13.47, 8.567], [4.989, 10.592, 10.451], [1.859, 9.333, 12.43], [11.88, 10.314, 1.811], [4.653, 3.498, 11.808], [11.035, 0.985, 5.093], [0.035, 3.803, 10.797], [8.591, 11.261, 10.94], [10.087, 5.033, 0.37], [12.805, 1.539, 8.058], [8.42, 2.553, 2.408], [12.665, 7.079, 9.598], [9.974, 8.411, 12.476], [7.175, 9.85, 0.083], [1.236, 4.97, 7.596], [13.305, 3.486, 5.287]], "Sb": [[3.472, 10.406, 7.646], [13.644, 9.361, 9.47], [4.745, 3.833, 7.798], [2.94, 1.159, 2.519], [4.154, 12.795, 3.47], [1.788, 8.873, 2.578], [12.15, 12.923, 11.74], [12.24, 9.726, 6.981], [9.088, 9.526, 4.379], [7.059, 5.203, 5.323], [13.238, 7.428, 5.576], [3.47, 6.949, 1.303], [1.956, 12.408, 11.975], [9.766, 1.754, 13.733], [7.287, 3.419, 9.028], [1.307, 5.601, 11.926], [6.238, 3.451, 1.766], [6.062, 9.575, 4.086], [5.232, 13.013, 6.159], [6.686, 7.03, 7.468], [6.156, 1.656, 11.116], [9.91, 7.068, 3.188], [6.94, 6.93, 2.988], [12.633, 5.438, 7.629], [4.768, 2.845, 4.204], [10.893, 1.376, 11.07], [0.141, 9.965, 0.435], [4.992, 1.171, 0.433], [2.245, 8.233, 9.102], [7.076, 10.679, 9.099], [10.218, 12.071, 13.865], [6.454, 13.037, 1.657], [9.863, 5.859, 5.873], [1.374, 12.533, 0.776], [4.84, 12.342, 12.217], [14.016, 2.35, 0.344], [3.939, 8.069, 12.711], [13.017, 7.249, 12.556]]}}, "run_times": ["melt and quench on a learned NEP in LAMMPS, and an anneal on PET-MAD-S 1.6, 6 runs (100 atoms): 1,308 to 1,355 s each on 4 vCPUs (AMD EPYC).", "r²SCAN+rVV10 relaxation in VASP, 6 runs (100 atoms): 453 to 1,876 s each on 16 vCPUs (AMD EPYC, Intel Xeon).", "r²SCAN response to a field in VASP, with no result, 2 runs: 6,551 to 7,106 s each on 16 vCPUs (AMD EPYC).", "r²SCAN+rVV10 elastic constants in VASP, 6 runs (100 atoms): 709 to 1,094 s each on 16 vCPUs (AMD EPYC, Intel Xeon).", "HSE06 levels in VASP, 4 runs (100 atoms): 183 to 285 s each on 16 vCPUs (AMD EPYC, Intel Xeon).", "r²SCAN optical spectrum in VASP, 4 runs (100 atoms): 554 to 736 s each on 16 vCPUs (AMD EPYC, Intel Xeon).", "r²SCAN response to a field in VASP, 2 runs (100 atoms): 1,462 to 1,854 s each on 16 vCPUs (Intel Xeon).", "r²SCAN+rVV10 force constants in VASP, 2 runs (100 atoms): 457 to 577 s each on 16 vCPUs (AMD EPYC)."]}